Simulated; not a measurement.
{"formula": "La2RhAu3", "space_group": "Pmm2", "property": "Bader charges", "method": {"name": "r²SCAN, with Bader's analysis of the density", "program": "our DFT code", "known_error": "In our tests on over 100 crystals, our DFT code's and VASP's mean charges of an element differed by 0.01 e in the median, and by about 0.3 e at most, in perchlorates, where our DFT code's match a calculation with all the electrons."}, "notes": ["Sites are numbered by element in the order of the structure's list, and are given only where an element's atoms differ by 0.05 e or more.", "A Bader charge is not an oxidation state: in a salt it's usually smaller, and in an alloy it also counts how the atoms share the space.", "Our own script averages the atoms' charges, and gives any maximum of the density on a bond between two like atoms of a non-metal or metalloid to those atoms.", "Electrons between the atoms, as in an electride, count as an atom's unless the density has a maximum there.", "The values leave out spin–orbit coupling."], "values": {"mean_charges_e": {"La": 1.63, "Rh": -0.74, "Au": -0.84}, "charges_of_unlike_sites_e": {"La1": 1.56, "La2": 1.7, "Au1": -0.83, "Au2": -0.9, "Au3": -0.79}, "mean_basin_volumes_Å3": {"La": 21.8, "Rh": 22.5, "Au": 26.4}}, "structure": {"cell": {"a": 3.876, "b": 5.009, "c": 7.487}, "sites": [["La", "1a", 0, 0, 0], ["La", "1b", 0, 0.5, 0.4739], ["Rh", "1c", 0.5, 0, 0.2638], ["Au", "1c", 0.5, 0, 0.6308], ["Au", "1d", 0.5, 0.5, 0.1623], ["Au", "1d", 0.5, 0.5, 0.799]], "relaxed_in": "r²SCAN", "starting_structure": "a calculated one from the Alexandria database"}, "ground_state": {"method": "r²SCAN", "program": "our DFT code", "energy_above_hull_meV_per_atom": 56, "magnetic_order": "none"}, "run_times": {"this_property": ["Our DFT code, r²SCAN single point with Bader charges (6 atoms, 600 k-points): 31 s on 4 vCPUs (AMD EPYC)."]}}